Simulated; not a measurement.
{"formula": "La3PdIn5", "space_group": "P-62m", "property": "relaxed structure and formation energy", "method": {"name": "r²SCAN", "program": "dft", "known_error": "On alloys and other crystals with few anions or none in our tests, it missed measured formation enthalpies by 0.05 eV per atom and volumes by 1.5% on average. Its competing phases and elements may have used any of our builds. Put on one zero, their energies agreed within 0.13 meV per atom in nine of ten, but about one magnetic run in fifty ended in another state."}, "notes": ["A learned potential took the relaxation's first steps, and DFT finished it. No distortion of lower symmetry was looked for, except any that an order of spins or orbitals brings, so the crystal may be unstable against one.", "The hull is built from a list of measured and predicted phases of these elements, in the same method. Most of those were relaxed by a learned potential and then loosely by DFT, which in a few left the potential's cell as it was.", "In our tests the cohesive energies of 22 transition metals missed by 0.4 eV per atom on average, and a compound carries its elements' errors in proportion.", "The states at the Fermi level are averaged over about 0.1 eV.", "A label such as In1 counts that element's sites, in the structure's order.", "The formation energy is relative to double hcp La, fcc Pd (ferromagnetic in r²SCAN, unlike the real metal; the moments lower that metal by about 10 meV per Pd atom) and tetragonal In.", "Our list of phases has no other structure of this formula, so none was compared."], "values": {"formation_energy_eV_per_atom": -0.748, "energy_above_hull_meV_per_atom": 0, "cohesive_energy_eV_per_atom": 3.85, "band_gap_eV": 0.0, "states_at_fermi_level_per_eV_per_atom": 0.4, "unenhanced_sommerfeld_coefficient_mJ_per_K2_per_mol_of_atoms": 0.94, "density_g_per_cm3": 7.5, "volume_Å3_per_atom": 27.01, "magnetic_order": "none", "dimensions_of_bonding": 3, "is_polar": false, "nearest_neighbours_Å": {"Pd–In": 2.98, "In–In": 3.02, "La–Pd": 3.06}, "neighbours": {"La": "1 Pd at 3.06 Å and 10 In (4 at 3.34, 4 at 3.56 and 2 at 3.69 Å)", "Pd": "6 In at 2.98 Å and 3 La at 3.06 Å", "In1": "3 In at 3.02 Å and 6 La at 3.34 Å", "In2": "2 Pd at 2.98 Å, 4 In (2 at 3.02 and 2 at 3.14 Å) and 6 La (4 at 3.56 and 2 at 3.69 Å)"}, "lowest_mixture_of_other_formulas": [{"formula": "LaIn2", "space_group": "Imma", "share_of_atoms": 0.667, "formation_energy_eV_per_atom": -0.67, "structure_is_from": "the Materials Project"}, {"formula": "LaPdIn", "space_group": "P-62m", "share_of_atoms": 0.333, "formation_energy_eV_per_atom": -0.886, "structure_is_from": "OQMD"}], "energy_above_that_mixture_meV_per_atom": -6}, "structure": {"cell": {"a": 7.71, "c": 4.722}, "sites": [["La", "3f", 0.3974, 0, 0], ["Pd", "1a", 0, 0, 0], ["In", "2d", "1/3", "2/3", 0.5], ["In", "3g", 0.765, 0, 0.5]], "relaxed_in": "r²SCAN", "before_relaxation": {"source": "a guess, made by putting other elements into another crystal's structure, and relaxing or resizing it with learned potentials", "space_group": "P-62m", "cell": {"a": 7.691, "c": 4.672}, "sites": [["La", "3f", 0.3988, 0, 0], ["Pd", "1a", 0, 0, 0], ["In", "2d", "1/3", "2/3", 0.5], ["In", "3g", 0.7636, 0, 0.5]]}}, "notes_on_the_results": {"notes": ["The relaxed crystal is itself among the listed phases, one built by analogy with a form of La₃RhIn₅.", "No lower state came from starting with parallel or opposed spins."]}, "run_times": {"relaxation_and_ground_state": ["The learned potential PET-MAD, first guess at the structure, which DFT may not use (9 atoms): 11 s on 4 vCPUs (Intel Xeon).", "r²SCAN single point, 8 runs (9 atoms): from 11 s (200 k-points, light settings) to 37 s (200 k-points, spin-polarised, light settings) on 4 vCPUs (AMD EPYC), summing to 3.2 min.", "r²SCAN single point, 4 runs (18 atoms, spin-polarised, light settings): from 16 s (100 k-points) to 44 s (144 k-points) on 16 vCPUs (AMD EPYC), summing to 2.0 min.", "r²SCAN relaxation (9 atoms, 200 k-points, 5 steps): 29 s on 4 vCPUs (AMD EPYC).", "r²SCAN single point with band energies (9 atoms, 225 k-points, bands at 108 k-points): 17 s on 16 vCPUs (AMD EPYC).", "Together these used 52 vCPU-minutes."]}}